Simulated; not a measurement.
{"formula": "Rb2TiSi6O15", "space_group": "Cc", "property": "band gap", "method": {"name": "HSE06, without phonons or spin–orbit coupling, but for the values that name the coupling", "program": "dft"}, "notes": ["Coordinates of k are in the reciprocal axes of the conventional cell."], "structure": {"cell": {"a": 12.765, "b": 7.346, "c": 15.123, "beta": 105.09}, "sites": [["Rb", "4a", 0, 0.1237, 0], ["Rb", "4a", 0.0167, 0.3682, 0.3319], ["Ti", "4a", 0.283, 0.2601, 0.9274], ["Si", "4a", 0.0578, 0.1787, 0.7673], ["Si", "4a", 0.2222, 0.4315, 0.5615], ["Si", "4a", 0.2359, 0.0743, 0.2778], ["Si", "4a", 0.2871, 0.0278, 0.5906], ["Si", "4a", 0.3242, 0.4488, 0.2665], ["Si", "4a", 0.4962, 0.1022, 0.0775], ["O", "4a", 0.0443, 0.3012, 0.6762], ["O", "4a", 0.0971, 0.4997, 0.5501], ["O", "4a", 0.1057, 0.0214, 0.2498], ["O", "4a", 0.1343, 0.2765, 0.8545], ["O", "4a", 0.2164, 0.2096, 0.556], ["O", "4a", 0.2374, 0.1405, 0.027], ["O", "4a", 0.2364, 0.2968, 0.2808], ["O", "4a", 0.2694, 0.4937, 0.9811], ["O", "4a", 0.2897, 0.0074, 0.1972], ["O", "4a", 0.2975, 0.4886, 0.6608], ["O", "4a", 0.2981, 0.02, 0.8716], ["O", "4a", 0.3355, 0.3819, 0.8336], ["O", "4a", 0.4148, 0.0625, 0.5914], ["O", "4a", 0.4369, 0.2398, 0.9991], ["O", "4a", 0.441, 0.3445, 0.2892]], "relaxed_in": "r²SCAN", "starting_structure": "a measured one from the Crystallography Open Database"}, "values": {"band_gap_eV": 5.55, "gap_type": "direct", "valence_top_at": "zone-boundary point k = (1, 0, 0)", "conduction_bottom_at": "zone-boundary point k = (1, 0, 0)", "least_direct_gap_eV": 5.55, "band_gap_with_spin_orbit_eV": 5.55}, "ground_state": {"method": "r²SCAN", "program": "dft", "energy_above_hull_meV_per_atom": 0, "band_gap_eV": 4.16, "magnetic_order": "none"}, "notes_on_the_results": {"notes": ["Spin–orbit coupling doesn't change the gap in r²SCAN on this structure, and so is taken not to change HSE06's."], "on_the_method": {"known_error": "In our tests on 35 oxides of early transition metals to which it gave over 4 eV, HSE06's gap was always wider than the measured one, mostly an edge of absorption, by 1.0 eV on average."}}, "run_times": {"this_property": ["HSE06 single point with band energies (48 atoms, 9 k-points, bands at 5 k-points): 41 s on 16 vCPUs (AMD EPYC).", "r²SCAN+SOC single point with band energies (48 atoms, 15 k-points, with a search for the band edges over many further k-points): 3.1 min on 16 vCPUs (AMD EPYC).", "Together these used 60 vCPU-minutes.", "Of these, the runs added for a study of the band edges with spin–orbit coupling (methods run: r²SCAN+SOC) used 49 vCPU-minutes.", "A calculation may also rest on runs that weren't added for it."]}}